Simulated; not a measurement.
{"reaction": "ZrEtCl3 → ZrHCl3 + C2H4", "what": "β-Hydride elimination from Et in trichloro(ethyl)zirconium, in the gas", "ligands": {"Et": "ethyl"}, "about": "Each species is calculated as one uncharged molecule in vacuum, in its lowest form found, whatever its form in a real solid, liquid or vapour. Molecules are chosen to fill series, and some have never been made.", "series": ["β-Hydride elimination from Et in MEtCl3, in the gas", "β-Hydride elimination from X in ZrCl3X, in the gas", "β-Hydride elimination from Et in ZrEtZ3, in the gas"], "method": {"program": "The DFT code, in Gaussian basis sets, with all electrons and scalar relativity (X2C).", "structures": "Shapes, conformers and spins were searched with the learned potential OrbMol-v2. The lowest few of each spin were then relaxed in PBE0-D3(BJ), which also gave the harmonic vibrations. That used x2c-TZVPPall on C and H, and the energies' basis on other atoms.", "energies": "Single points on those structures, each with a search for lower electronic states, in x2c-TZVPPall (quadruple zeta from K on) with added diffuse functions, and with no counterpoise correction. Open shells are unrestricted, and so is a singlet where that lowers it. Each species has the spin that is lowest in ωB97M-V, which is the main method. ωB97M(2) is a double hybrid.", "CCSD(T)": "On restricted Hartree–Fock orbitals, in x2c-TZVPPall, plus MP2's change on going to x2c-QZVPPall with added diffuse functions. Hf to Hg instead have cc-pwCVTZ-PP and cc-pwCVQZ-PP, with core potentials. The valence is correlated, with any shells just under it, and the rest is frozen. It isn't extrapolated to a complete basis.", "thermal_terms": "An ideal gas at 1 bar, of rigid rotors with PBE0-D3(BJ)'s unscaled harmonic vibrations. The entropy of modes under about 100 cm⁻¹ is damped by Grimme's formula. Only one conformer counts, so entropies and free energies of floppy molecules are rough. All the methods share these terms, and the spin–orbit shift.", "charges_and_bond_orders": "Intrinsic charges and spin populations come from the DFT code's own form of intrinsic atomic orbitals, and bond orders are Wiberg–Mayer indices in similar orbitals.", "spin_orbit_coupling": "Its shift is that of self-consistent two-component PBE0, in a triple-zeta basis with spin–orbit core potentials on heavy atoms. A light degenerate radical has its first-order lowering instead, and a free F, Cl or Br atom has its hydride's shift plus that lowering (an atom's from the DFT code's built-in PBE atom)."}, "check_against_measurements": "This kind of step is unchecked, as the check had no such case. On 16 measured enthalpies of reductive elimination (of H2, CH4, SiH4 or a halogen, mostly from groups 13 and 14), ωB97M-V is off by a mean of 11 kJ/mol (3.7%), and passes the marks that were set beforehand.", "check_of_the_search": "Of 139 random reactions that were searched again, with 2.5 times the effort and other random starts, 0 of 263 species and 2 of 32 saddles came out over 4 kJ/mol lower. The largest fall in a barrier was 41 kJ/mol (13%). The reaction enthalpies moved by a mean of 0.1 kJ/mol (0.04%). That leaves out 1 whose repeat hadn't ended.", "products_less_reactants": {"enthalpy_at_298_K_kJ_per_mol": {"ωB97M-V": 137.3, "PBE0-D3(BJ)": 155.5, "r²SCAN-D4": 150.2, "ωB97M(2)": 141.0, "CCSD(T)": 136.3}, "agreement": "The 5 values agree on its sign. They span 19 kJ/mol, or 14% of ωB97M-V's.", "its_parts_kJ_per_mol": {"ωB97M-V electronic energy": 152.9, "spin–orbit shift": 0.0, "PBE0-D3(BJ) zero-point energy": -16.1, "heating to 298 K": 0.5}, "PBE0-D3(BJ)_entropy_at_298_K_J_per_mol_K": 138, "ωB97M-V_Gibbs_energy_at_1_bar_kJ_per_mol": {"298 K": 96, "500 K": 66, "700 K": 36}, "D3(BJ)_dispersion's_part_of_PBE0's_value_kJ_per_mol": 11.8}, "barrier": {"path": "One step, in the reactant's spin, in which a hydrogen moves from the ligand's β carbon to the centre, through a four-membered ring. No other mechanism was searched, and one may be faster.", "search": "It's the lowest found in 16 tries with the learned potential OrbMol-v2, refined in PBE0-D3(BJ). It was followed downhill to both sides in PBE0-D3(BJ) too.", "check_against_measurements": "This reaction counts as unchecked, as the check had too few cases like it. A check on 9 measured activation energies (of β-hydride elimination from alkyls of B, Al and Ga, and of the decay of SiH4, Si2H6 and GeH4) missed its marks, as only 5 gave a saddle in PBE0. With ωB97M-V added for such saddles, 9 of the same cases give one, and ωB97M-V is off by a mean of 10 kJ/mol (6.3%), and most on Si2H6, whose saddle lies under its products. Its changes between like molecules are 83% off, and too few are clear for a verdict.", "notes": ["In enthalpy the saddle lies below the separate products, so parting those takes more than this barrier."], "from_the_separate_reactants_to_the_saddle_without_tunnelling": {"enthalpy_at_298_K_kJ_per_mol": {"ωB97M-V": 117.4, "PBE0-D3(BJ)": 124.2, "r²SCAN-D4": 119.7, "ωB97M(2)": 120.5, "CCSD(T)": 118.6}, "agreement": "The 5 values agree on its sign. They span 7 kJ/mol, or 6% of ωB97M-V's.", "its_parts_kJ_per_mol": {"ωB97M-V electronic energy": 128.5, "spin–orbit shift": 0.0, "PBE0-D3(BJ) zero-point energy": -8.5, "heating to 298 K": -2.5}, "PBE0-D3(BJ)_entropy_at_298_K_J_per_mol_K": -20, "ωB97M-V_Gibbs_energy_at_1_bar_kJ_per_mol": {"298 K": 123, "500 K": 126, "700 K": 129}, "D3(BJ)_dispersion's_part_of_PBE0's_value_kJ_per_mol": -1.3}, "saddle_in_PBE0-D3(BJ)": {"imaginary_wavenumber_cm⁻¹": 125, "breaking": [{"bond": "C–H", "length_Å": 1.941, "order": 0.17}, {"bond": "Zr–C", "length_Å": 2.581, "order": 0.29}], "forming": [{"bond": "Zr–H", "length_Å": 1.841, "order": 0.68}], "moving_hydrogen's_intrinsic_charge_e": -0.2, "centre's_intrinsic_charge_e": 1.22, "atoms_Å": "Zr 0.000 0.000 0.000; C 0.187 -1.015 -2.520; C -0.731 -1.702 -1.798; H -0.099 -0.201 -3.174; H 1.198 -1.381 -2.645; H 1.046 0.372 -1.468; H -1.780 -1.431 -1.830; H -0.467 -2.620 -1.290; Cl -2.215 0.779 -0.036; Cl 0.571 -1.866 1.306; Cl 1.198 1.759 0.971"}}, "rates": {"method": "Transition-state theory for this one path, with no tunnelling or recrossing. It's capped where the step or its reverse would outrun the collisions of hard spheres 5 Å across. It's the forward rate alone, in the high-pressure limit, so a small molecule at a reactor's pressure can be far slower, and a surface far faster. The rates aren't checked against measurements, and an error of 10 kJ/mol changes one 8-fold at 300 °C. The methods share their entropies, whose error can be tenfold too, and isn't in the spread.", "200 °C": {"log10_of_the_rate_per_s": {"ωB97M-V": -0.9, "PBE0-D3(BJ)": -1.7, "r²SCAN-D4": -1.2, "ωB97M(2)": -1.3, "CCSD(T)": -1.0}, "spread_across_methods_in_powers_of_ten": 0.7, "in_ωB97M-V": {"set_by": "the saddle", "ΔH_kJ_per_mol": 117, "log10_of_the_prefactor_of_exp(−ΔH/RT)_per_s": 12.0}}, "300 °C": {"log10_of_the_rate_per_s": {"ωB97M-V": 1.5, "PBE0-D3(BJ)": 0.8, "r²SCAN-D4": 1.3, "ωB97M(2)": 1.2, "CCSD(T)": 1.4}, "spread_across_methods_in_powers_of_ten": 0.6, "in_ωB97M-V": {"set_by": "the saddle", "ΔH_kJ_per_mol": 116, "log10_of_the_prefactor_of_exp(−ΔH/RT)_per_s": 12.1}}, "400 °C": {"log10_of_the_rate_per_s": {"ωB97M-V": 3.1, "PBE0-D3(BJ)": 2.6, "r²SCAN-D4": 3.0, "ωB97M(2)": 2.9, "CCSD(T)": 3.1}, "spread_across_methods_in_powers_of_ten": 0.5, "in_ωB97M-V": {"set_by": "the saddle", "ΔH_kJ_per_mol": 116, "log10_of_the_prefactor_of_exp(−ΔH/RT)_per_s": 12.1}}}, "species": [{"species": "ZrEtCl3", "name": "trichloro(ethyl)zirconium", "formula": "C2H5Cl3Zr", "spin": "singlet", "starts_relaxed": {"by the learned potential": 16, "by DFT, until clearly higher": 1}, "in_PBE0-D3(BJ)": {"bonds_to_the_centre": [{"ligand": "Et", "count": 1, "distances_Å": {"Zr–C": 2.172}, "bond_order": 0.92, "relaxed_force_constant_N_per_m": 201, "ligand's_intrinsic_charge_e": -0.26}, {"ligand": "Cl", "count": 3, "distances_Å": {"Zr–Cl": 2.334}, "bond_order": 1.02, "relaxed_force_constant_N_per_m": 230, "ligand's_intrinsic_charge_e": -0.35}], "angles_degrees": {"C–Zr–Cl": [105], "Cl–Zr–Cl": [113, 114]}, "centre's_charge_e": {"intrinsic": 1.32, "Bader": 2.3}, "dipole_moment_D": 1.74, "highest_filled_level_eV": -7.87, "orbital_gap_eV": 5.67, "zero_point_energy_kJ_per_mol": 175.5, "entropy_at_298_K_J_per_mol_K": 427, "strongest_harmonic_infrared_bands_[cm⁻¹,km/mol]": [[370, 20], [409, 85], [420, 119], [490, 98], [3035, 27]], "atoms_Å": "Zr 0.000 0.000 0.000; C 0.769 -0.383 -2.968; C 0.334 -1.219 -1.767; H 0.003 0.341 -3.253; H 0.964 -1.007 -3.845; H 1.687 0.173 -2.763; H -0.595 -1.768 -1.971; H 1.090 -1.969 -1.501; Cl -1.650 1.523 -0.636; Cl -0.699 -1.484 1.656; Cl 2.076 0.970 0.443"}}, {"species": "ZrHCl3", "name": "trichlorohydridozirconium", "formula": "HCl3Zr", "spin": "singlet", "starts_relaxed": {"by the learned potential": 16, "by DFT, until clearly higher": 3}, "in_PBE0-D3(BJ)": {"bonds_to_the_centre": [{"ligand": "H", "count": 1, "distances_Å": {"Zr–H": 1.824}, "bond_order": 0.87, "relaxed_force_constant_N_per_m": 175, "ligand's_intrinsic_charge_e": -0.27}, {"ligand": "Cl", "count": 3, "distances_Å": {"Zr–Cl": 2.316}, "bond_order": 1.07, "relaxed_force_constant_N_per_m": 245, "ligand's_intrinsic_charge_e": -0.32}], "angles_degrees": {"Cl–Zr–Cl": [113, 114], "Cl–Zr–H": [105]}, "centre's_charge_e": {"intrinsic": 1.24, "Bader": 2.3}, "dipole_moment_D": 0.15, "highest_filled_level_eV": -9.16, "orbital_gap_eV": 6.48, "zero_point_energy_kJ_per_mol": 25.2, "entropy_at_298_K_J_per_mol_K": 346, "strongest_harmonic_infrared_bands_[cm⁻¹,km/mol]": [[384, 12], [397, 59], [504, 295], [1745, 245]], "atoms_Å": "Zr 0.000 0.000 0.000; H 0.435 -1.769 0.099; Cl 0.145 0.534 -2.249; Cl 1.575 1.089 1.302; Cl -2.151 0.147 0.848"}}, {"species": "C2H4", "name": "ethylene", "formula": "C2H4", "smiles": "C=C", "spin": "singlet"}], "run_times": ["search over shapes, conformers and spins, with the learned potential OrbMol-v2, 3 runs (5 to 11 atoms): 14 to 41 s each on 4 vCPUs (AMD EPYC).", "PBE0-D3(BJ) relaxations and vibrations, in the DFT code (11 atoms): 129 s on 8 vCPUs (AMD EPYC).", "single points in four functionals, with PBE0's charges and bond orders, in the DFT code, 2 runs (11 atoms): 90 to 107 s each on 8 vCPUs (AMD EPYC).", "PBE0-D3(BJ) relaxations and vibrations, in the DFT code, 2 runs (5 to 6 atoms): 10 to 275 s each on 4 vCPUs (AMD EPYC).", "single points in four functionals, with PBE0's charges and bond orders, in the DFT code, 2 runs (5 to 6 atoms): 17 to 81 s each on 4 vCPUs (AMD EPYC).", "PBE0 single points without and with spin–orbit coupling, in the DFT code, 4 runs (5 to 11 atoms): 3 to 28 s each on 4 vCPUs (AMD EPYC).", "CCSD(T) in a triple-zeta basis, and MP2 in a quadruple-zeta one, in the DFT code, 2 runs (11 atoms): 97 to 122 s each on 16 vCPUs (AMD EPYC).", "CCSD(T) in a triple-zeta basis, and MP2 in a quadruple-zeta one, in the DFT code (5 atoms): 27 s on 8 vCPUs (AMD EPYC).", "CCSD(T) in a triple-zeta basis, and MP2 in a quadruple-zeta one, in the DFT code (6 atoms): 5 s on 4 vCPUs (AMD EPYC).", "search for the saddle point, with the learned potential OrbMol-v2 (11 atoms): 86 s on 4 vCPUs (AMD EPYC).", "PBE0-D3(BJ) saddle search and vibrations, in the DFT code (11 atoms): 399 s on 8 vCPUs (AMD EPYC)."]}